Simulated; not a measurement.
{"formula": "Ta4V3Rh", "space_group": "P4/mmm", "property": "plasma frequency and Fermi velocity", "method": {"name": "r²SCAN", "program": "The DFT code and BoltzTraP2 26.3.1", "known_error": "In our tests on 28 metals, its plasma frequencies missed the measured ones by 13% in the median and were mostly too high, most of all in the magnets Fe and FeSn, at 1.7 and 2.6 times the measured."}, "notes": ["BoltzTraP2 interpolated the bands from 3641 irreducible k-points. The sums over the Fermi surface are at 300 K, without spin–orbit coupling. The plasma frequency is Drude's, unscreened. All electrons are taken to have one mean free path λ, which isn't calculated. Correlations that make electrons heavier are left out.", "These are the figures of the magnetic order that is given, and can change much with that order.", "The remaining notes are on the crystal's structure and ground state.", "r²SCAN can give a metal moments that are too large, or that the real one lacks, and can choose the wrong order."], "values": {"plasma_frequency_eV": 4.62, "rms_fermi_velocity_1e5_m_per_s": 3.8, "resistivity_times_mean_free_path_1e-16_ohm_m2": 9.34, "lowest_plasma_frequency_eV": 3.51, "highest_plasma_frequency_eV": 5.09, "resistivity_times_mean_free_path_along_best_axis_1e-16_ohm_m2": 7.6, "resistivity_times_mean_free_path_along_worst_axis_1e-16_ohm_m2": 17.2}, "structure": {"cell": {"a": 4.449, "c": 6.321}, "sites": [["Ta", "4i", 0, 0.5, 0.2461], ["V", "1a", 0, 0, 0], ["V", "1b", 0, 0, 0.5], ["V", "1c", 0.5, 0.5, 0], ["Rh", "1d", 0.5, 0.5, 0.5]], "relaxed_in": "r²SCAN", "starting_structure": "a calculated one from the Alexandria database"}, "ground_state": {"method": "r²SCAN", "program": "dft", "energy_above_hull_meV_per_atom": 66, "magnetic_order": "antiferromagnetic"}, "notes_on_the_results": {"notes": ["The plasma frequency is 5.09 eV in the ab plane and 3.51 along c, with a root mean square of 4.62. On their own k-mesh, these sums have 0.88 states per eV and atom at the Fermi level.", "The resistivity times λ is 7.60 × 10⁻¹⁶ Ω m² in the ab plane and 17.2 along c, with a harmonic mean of 9.34."]}, "run_times": {"this_property": ["r²SCAN single point with band energies, 22 runs (16 atoms, 384 k-points, spin-polarised): from 30 s (bands at 44 k-points) to 1.8 min (bands at 320 k-points) on 16 vCPUs, summing to 23 min.", "BoltzTraP2, band interpolation and Boltzmann transport, 5 runs (16 atoms): from 8 s (32 bands, 44 irreducible k-points) to 24 s (32 bands, 1,320 irreducible k-points) on 4 vCPUs (Intel Xeon), summing to 61 s.", "BoltzTraP2, band interpolation and Boltzmann transport (16 atoms, 32 bands, 3,641 irreducible k-points): 1.9 min on 32 vCPUs (AMD EPYC).", "Together these used 7.3 vCPU-hours."]}}